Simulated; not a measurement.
{"formula": "Tl2TbErSe4", "space_group": "P2/m", "property": "relaxed structure and formation energy", "method": {"name": "r²SCAN+rVV10", "program": "our DFT code"}, "notes": ["A learned potential took the relaxation's first steps, and DFT finished it. No distortion of lower symmetry was looked for, except any that an order of spins or orbitals brings, so the crystal may be unstable against one.", "The values with spin–orbit coupling rest on a further run, with no atom moved. All the others leave it out. In our tests on six compounds, our DFT code and VASP differed by 0.01 eV per atom on average in the coupling's effect on the formation energy.", "The hull is built from a list of measured and predicted phases of these elements, in the same method. Most of those were relaxed by a learned potential and then loosely by DFT, which in a few left the potential's cell as it was.", "A label such as Tl1 counts that element's sites, in the structure's order.", "Our list of phases has no other structure of this formula, so none was compared.", "Tb and Er are calculated as trivalent, with their 4f electrons held in the core, so those moments and levels are left out. Their PAW files are pslibrary's, regenerated with an added f projector that was set by agreement with VASP.", "Holding 4f in the core leaves false steps in formation energy from one lanthanide to the next. The energy above the hull mostly cancels these steps. A frozen 4f shell overstates the lanthanides' contraction. In our r²SCAN tests against measured cells, insulators' volumes were typically 2% too large with Pr or Nd and 1 to 2% too small with Dy to Tm, against 0.5% too large with Y, La or Lu.", "The gap in r²SCAN+rVV10 is typically 20 to 30% too narrow, by our tests.", "With spin–orbit coupling a gap in r²SCAN+rVV10 is usually too narrow, so it needn't be nearer the real one than the gap without.", "Its values with spin–orbit coupling are our DFT code's without it, plus the changes that VASP finds in r²SCAN, since our DFT code can't add it with our PAW files that hold 4f electrons in the core."], "structure": {"cell": {"a": 7.135, "b": 4.119, "c": 8.055, "beta": 107.17}, "sites": [["Tl", "1a", 0, 0, 0], ["Tl", "1e", 0.5, 0.5, 0], ["Tb", "1f", 0, 0.5, 0.5], ["Er", "1g", 0.5, 0, 0.5], ["Se", "2m", 0.2384, 0, 0.7061], ["Se", "2n", 0.2682, 0.5, 0.2954]], "relaxed_in": "r²SCAN+rVV10", "before_relaxation": {"source": "a calculated one from the Alexandria database", "space_group": "P2/m", "cell": {"a": 7.238, "b": 4.178, "c": 8.14, "beta": 107.22}, "sites": [["Tl", "1a", 0, 0, 0], ["Tl", "1e", 0.5, 0.5, 0], ["Tb", "1f", 0, 0.5, 0.5], ["Er", "1g", 0.5, 0, 0.5], ["Se", "2m", 0.2376, 0, 0.7043], ["Se", "2n", 0.2685, 0.5, 0.297]]}}, "values": {"formation_energy_eV_per_atom": -1.605, "energy_above_hull_meV_per_atom": 1, "band_gap_eV": 1.4, "gap_is_direct": false, "least_direct_gap_eV": 1.49, "density_g_per_cm3": 7.71, "volume_Å3_per_atom": 28.27, "magnetic_order_without_4f_moments": "none", "formation_energy_with_spin_orbit_eV_per_atom": -1.57, "band_gap_with_spin_orbit_eV": 1.28, "least_direct_gap_with_spin_orbit_eV": 1.44, "dimensions_of_bonding": 3, "is_polar": false, "nearest_neighbours_Å": {"Er–Se": 2.84, "Tb–Se": 2.87, "Tl–Se": 3.27}, "neighbours": {"Tl1": "6 Se at 3.30 Å [TlSe₆ octahedron, angles 77 to 103°]", "Tl2": "6 Se at 3.27 Å [TlSe₆ octahedron, angles 77 to 103°]", "Tb": "6 Se at 2.87 Å [TbSe₆ octahedron]", "Er": "6 Se at 2.84 Å [ErSe₆ octahedron]", "Se1": "1 Er at 2.84 Å, 2 Tb at 2.87 Å and 3 Tl (2 at 3.27 and 1 at 3.30 Å)", "Se2": "2 Er at 2.84 Å, 1 Tb at 2.87 Å and 3 Tl (1 at 3.27 and 2 at 3.30 Å)"}, "lowest_mixture_of_other_formulas": [{"formula": "TlErSe2", "space_group": "R-3m", "share_of_atoms": 0.5, "formation_energy_eV_per_atom": -1.601, "structure_is_from": "the Materials Project"}, {"formula": "TlTbSe2", "space_group": "R-3m", "share_of_atoms": 0.5, "formation_energy_eV_per_atom": -1.609, "structure_is_from": "the Materials Project"}], "energy_above_that_mixture_meV_per_atom": 1}, "notes_on_the_results": {"notes": ["Through its 6 Se, Tl1 shares edges with 6 Tl, 4 Tb and 2 Er, and corners with 6 Er. Through its 6 Se, Tl2 shares edges with 6 Tl, 2 Tb and 4 Er, and corners with 6 Tb. Through its 6 Se, Tb shares edges with 6 Tl, 2 Tb and 4 Er, and corners with 6 Tl. Through its 6 Se, Er shares edges with 6 Tl, 4 Tb and 2 Er, and corners with 6 Tl.", "The formation energy is relative to hcp Tl, hcp Tb (taken without spin, though weak 5d moments would lower that metal by about 20 meV per atom in r²SCAN with 4f frozen), hcp Er (taken without spin, though weak 5d moments would lower that metal by about 20 meV per atom in r²SCAN with 4f frozen) and trigonal Se.", "No moments survive from a start with parallel spins.", "The band gap is indirect, from the zone-boundary point k = (0, 0, 0.5) to a point near k = (0.5, 0.46, −0.5). The least direct gap lies at the zone-boundary point k = (0, 0, 0.5). Here k is in the reciprocal axes of the conventional cell.", "In VASP's r²SCAN, the gap with spin–orbit coupling is 1.34 eV, against 1.46 eV without it. Its band edges weren't searched for again with spin–orbit coupling, so its gap with that may be too wide."], "on_the_method": {"known_error": "On compounds with a large volume per atom in our tests, it missed measured formation enthalpies by 0.06 eV per atom and volumes by 1.7% on average. Its competing phases and elements may have used any of our builds. Put on one zero, their energies agreed within 0.13 meV per atom in nine of ten, but about one magnetic run in fifty ended in another state."}}, "run_times": {"relaxation_and_ground_state": ["The learned potential PET-OMat, first guess at the structure, which DFT may not use (8 atoms): 10 s on 4 vCPUs (AMD EPYC).", "Our DFT code, r²SCAN+rVV10 single point (8 atoms, 48 k-points, spin-polarised): 35 s on 4 vCPUs (Intel Xeon).", "Our DFT code, r²SCAN+rVV10 relaxation (8 atoms, 48 k-points, 5 steps): 29 s on 4 vCPUs (Intel Xeon).", "Our DFT code, r²SCAN+rVV10 relaxation (8 atoms, 168 k-points, 4 steps): 15 s on 16 vCPUs (Intel Xeon).", "Our DFT code, r²SCAN+rVV10 single point with band energies (8 atoms, 48 k-points, bands at 110 k-points): 9 s on 16 vCPUs (Intel Xeon).", "Our DFT code, r²SCAN+rVV10 single point with band energies, 2 runs (8 atoms, 48 k-points): 16 s (bands at 34 k-points) and 24 s (bands at 61 k-points) on 4 vCPUs (Intel Xeon)."]}}